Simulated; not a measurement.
{"material": "Ba₀.₅Ca₀.₅Sn₀.₇₅Ge₀.₂₅O₃/LaAl₀.₇₅Y₀.₂₅O₃ on Ba₀.₅Ca₀.₅Sn₀.₇₅Ge₀.₂₅O₃(001)", "family": "junctions of perovskite oxides", "design": {"substrate": "Ba0.5Ca0.5Sn0.75Ge0.25O3", "face": "001", "first": "Ba0.5Ca0.5Sn0.75Ge0.25O3", "second": "LaAl0.75Y0.25O3"}, "junction": "Ba₀.₅Ca₀.₅Sn₀.₇₅Ge₀.₂₅O₃/LaAl₀.₇₅Y₀.₂₅O₃ on Ba₀.₅Ca₀.₅Sn₀.₇₅Ge₀.₂₅O₃(001)", "structure": "perovskite", "substrate": "Ba₀.₅Ca₀.₅Sn₀.₇₅Ge₀.₂₅O₃", "face": "(001)", "method": {"program": "dft", "version": "0.2.0 for most permittivities and relaxations of superlattices", "settings": "PAW at 520 eV. Each layer is relaxed in r²SCAN as a strained bulk crystal. Its band edges are those of a dielectric-dependent hybrid, which is PBE0 with its share of exact exchange set once to the inverse of the layer's electronic permittivity in r²SCAN. r²SCAN adds the shifts from a finer k-mesh and from spin–orbit coupling. The potentials at the atoms of an r²SCAN superlattice line up the two layers, whose middles are held while the interfaces relax, and the barriers are the mean of its two interfaces'."}, "check_against_measurements": {"summary": "The barrier for holes was compared with five measured junctions (Schafranek et al., 2011; Treske et al., 2015; Baniecki et al., 2017; Kim et al., 2019; Hoffmann et al., 2026), which are too few for a verdict. Two of the five are photoemission values that their authors think 0.3 and 0.4 eV too small, and two more junctions were left out since laboratories disagree. Its mean error was 0.58 eV in a value, more than the measured values' mean size of 0.34 eV, and 0.43 eV in a change between two junctions, which beats predicting no change (0.73 eV) only through one of the five. Two barriers calculated as 1.1 eV were measured as 0.16 and 0.30 eV, and one calculated as −0.54 eV as 0.15 eV. HSE06, which hadn't been chosen beforehand, did better on the same five, with 0.37 eV in a value and 0.16 eV in a change. The barrier for electrons did worse than predicting no change, with a mean error of 1.2 eV on six junctions, whose values were derived from valence offsets and gaps, or from tunnelling fits that their authors call underestimates (Kim et al., 2017 and 2019; Cho et al., 2021). Alloys and the gaps are unchecked.", "properties": {"barrier for holes": {"bar": "missed, with too few cases, an error in a change of 0.43 eV, against a bar of 0.35 and 0.73 for predicting no change, and an error in a value of 0.58 eV, against a bar of 0.17", "least_change_taken_as_resolved": "0.75 eV"}}, "failed": {"barrier for electrons": "an error in a change of 0.83 eV, against a bar of 0.13 and 0.27 for predicting no change"}}, "warnings": "An alloy is one small ordered cell, the interfaces are undoped, and the atoms don't vibrate. Whether a layer could be grown, or would relax its strain, separate or take another structure, is untested. Each bulk layer keeps a centre of inversion, so a ferroelectric is calculated unpolarised. The superlattice's free planes can polarise. In five junctions with a titanate, barring their moves in the plane changed the r²SCAN line-up by up to 0.05 eV. Relaxed in the DFT code's r²SCAN, eleven alloys' lattice constants lay from 0.1% below to 0.8% above the interpolated ones, so an alloy's strains can be out by that much. Two B cations in equal amounts are in rock-salt order, whose gap may be far from a random alloy's. The layers share an AO plane at one interface and a BO₂ plane at the other, and the barriers are the mean of the two. Those planes leave no charge even where the cations' valences differ, so any electron gas is left out.", "definitions": "The barrier for electrons is the second layer's conduction edge less the first's, and that for holes is the first's valence edge less the second's. Of the four methods, the last is the result, and the only one that the check against measurements speaks of. The substrate only sets the lattice in the plane. Strain is positive under tension, against a lattice that in an alloy is interpolated linearly between calculated ones.", "barriers_from_the_first_layer_into_the_second_eV": {"r²SCAN": {"electrons": 2.965, "holes": -0.506}, "HSE06": {"electrons": 3.244, "holes": -0.586}, "dielectric-dependent hybrid": {"electrons": 3.258, "holes": -0.627}, "that hybrid with spin–orbit coupling": {"electrons": 3.261, "holes": -0.629}}, "calculated_alignment": "staggered (type II)", "layers": [{"material": "Ba₀.₅Ca₀.₅Sn₀.₇₅Ge₀.₂₅O₃", "is_an_ordered_model_of_an_alloy": true, "strains_along_the_cell_vectors_in_the_plane_percent": [0.0, 0.0], "principal_strains_in_the_plane_percent": [0.0, 0.0], "strain_along_the_growth_percent": 0.72, "mean_bonds_A": {"Sn–O": 2.061, "Ge–O": 1.932}, "mean_B_O_B_angles_degrees": {"in the plane": 163.3, "across the plane": 160.3}, "electronic_permittivity_r2scan": 4.23, "share_of_exact_exchange": 0.236, "orbitals_of_the_edges_r2scan": {"valence": {"O 2p": 0.991, "Ba 5p": 0.008}, "conduction": {"O 2s": 0.223, "O 2p": 0.217, "Sn 5s": 0.378, "Ge 4s": 0.117, "Ba 6s": 0.031, "Ca 4s": 0.026}}, "gap_eV": {"r²SCAN": 2.235, "HSE06": 3.174, "dielectric-dependent hybrid": 3.762, "that hybrid with spin–orbit coupling": 3.765}, "structure_before_relaxing_A": {"symbols": ["O", "O", "O", "O", "O", "O", "O", "O", "O", "O", "O", "O", "Sn", "Sn", "Sn", "Ge", "Ba", "Ca", "Ba", "Ca"], "cell": [[5.64, 0.0, 0.0], [0.0, 5.64, 0.0], [0.0, 0.0, 7.976]], "positions": [[1.269, 1.551, -0.199404], [4.089, 1.269, 0.199404], [1.551, 4.371, -0.199404], [4.371, 4.089, 0.199404], [0.281994, 0.0, 1.994], [2.538006, 2.82, 1.994], [1.269, 1.551, 4.187404], [4.089, 1.269, 3.788596], [1.551, 4.371, 4.187404], [4.371, 4.089, 3.788596], [-0.281994, 0.0, 5.982], [3.101994, 2.82, 5.982], [0.0, 0.0, 0.0], [2.82, 2.82, 0.0], [0.0, 0.0, 3.988], [2.82, 2.82, 3.988], [2.82, 0.0, 1.994], [0.0, 2.82, 1.994], [2.82, 0.0, 5.982], [0.0, 2.82, 5.982]]}, "structure_after_relaxing_A": {"symbols": ["O", "O", "O", "O", "O", "O", "O", "O", "O", "O", "O", "O", "Sn", "Sn", "Sn", "Ge", "Ba", "Ca", "Ba", "Ca"], "cell": [[5.64, 0.0, 0.0], [0.0, 5.64, 0.0], [-0.029555, 0.024814, 8.033219]], "positions": [[1.113666, 1.705694, 7.676692], [4.002951, 1.189283, -0.030739], [1.607494, 4.475531, 8.063958], [4.496779, 3.95912, 0.356527], [0.129757, 0.351514, 2.026173], [2.526022, 2.673788, 2.115256], [1.339962, 1.576646, 4.292419], [4.174082, 1.490562, 4.03007], [1.436362, 4.174252, 4.003149], [4.270483, 4.088168, 3.7408], [5.480688, -0.3267, 6.007046], [3.084423, 2.991026, 5.917963], [0.0, 0.0, -0.0], [2.82, 2.82, 0.0], [-0.014778, 0.012407, 4.016609], [2.805222, 2.832407, 4.016609], [2.850735, -0.024346, 2.066783], [0.074984, 2.776081, 2.171424], [2.75971, 0.049159, 5.966436], [-0.104539, 2.888732, 5.861795]]}}, {"material": "LaAl₀.₇₅Y₀.₂₅O₃", "is_an_ordered_model_of_an_alloy": true, "strains_along_the_cell_vectors_in_the_plane_percent": [2.14, 2.14], "principal_strains_in_the_plane_percent": [2.14, 2.14], "strain_along_the_growth_percent": -0.64, "mean_bonds_A": {"Al–O": 1.957, "Y–O": 2.193}, "mean_B_O_B_angles_degrees": {"in the plane": 158.0, "across the plane": 156.9}, "electronic_permittivity_r2scan": 4.37, "share_of_exact_exchange": 0.229, "orbitals_of_the_edges_r2scan": {"valence": {"O 2p": 0.929, "La 5p": 0.01, "La 5d": 0.038, "La 4f": 0.016}, "conduction": {"O 2s": 0.025, "O 2p": 0.053, "Y 4d": 0.012, "La 5d": 0.501, "La 4f": 0.406}}, "gap_eV": {"r²SCAN": 4.694, "HSE06": 5.832, "dielectric-dependent hybrid": 6.393, "that hybrid with spin–orbit coupling": 6.397}, "structure_before_relaxing_A": {"symbols": ["O", "O", "O", "O", "O", "O", "O", "O", "O", "O", "O", "O", "Al", "Al", "Al", "Y", "La", "La", "La", "La"], "cell": [[5.64, 0.0, 0.0], [0.0, 5.64, 0.0], [0.0, 0.0, 7.710558]], "positions": [[1.269, 1.551, -0.192771], [4.089, 1.269, 0.192771], [1.551, 4.371, -0.192771], [4.371, 4.089, 0.192771], [0.28199, 0.0, 1.927639], [2.53801, 2.82, 1.927639], [1.269, 1.551, 4.04805], [4.089, 1.269, 3.662508], [1.551, 4.371, 4.04805], [4.371, 4.089, 3.662508], [-0.28199, 0.0, 5.782918], [3.10199, 2.82, 5.782918], [0.0, 0.0, 0.0], [2.82, 2.82, 0.0], [0.0, 0.0, 3.855279], [2.82, 2.82, 3.855279], [2.82, 0.0, 1.927639], [0.0, 2.82, 1.927639], [2.82, 0.0, 5.782918], [0.0, 2.82, 5.782918]]}, "structure_after_relaxing_A": {"symbols": ["O", "O", "O", "O", "O", "O", "O", "O", "O", "O", "O", "O", "Al", "Al", "Al", "Y", "La", "La", "La", "La"], "cell": [[5.64, 0.0, 0.0], [0.0, 5.64, 0.0], [0.016462, 0.041091, 7.759395]], "positions": [[1.401164, 1.462606, 7.47595], [4.219151, 1.372498, 0.262799], [1.437311, 4.308593, 7.496597], [4.255298, 4.218485, 0.283445], [0.396307, 0.093261, 1.878759], [2.43668, 2.848052, 1.758736], [0.999346, 1.625663, 4.132883], [4.063217, 1.026218, 3.601175], [1.593245, 4.654873, 4.158221], [4.657117, 4.055428, 3.626512], [5.260156, -0.05217, 5.880637], [3.219783, 2.833039, 6.000659], [-0.0, 0.0, 0.0], [2.82, 2.82, -0.0], [0.008231, 0.020546, 3.879698], [2.828231, 2.840546, 3.879698], [2.823981, -0.064305, 1.843771], [-0.002182, 2.691972, 1.859966], [2.832481, 0.105397, 5.915624], [0.018644, 2.98912, 5.899429]]}}], "superlattice": {"thicknesses_A": {"Ba₀.₅Ca₀.₅Sn₀.₇₅Ge₀.₂₅O₃": 22.1, "LaAl₀.₇₅Y₀.₂₅O₃": 25.2}, "atoms_held": [1, 3, 6, 8, 11, 14, 17, 20, 23, 26, 29, 31, 34, 36, 39, 42, 45, 48, 51, 53, 56, 59, 63, 66, 70, 73, 76, 79, 82, 85, 89, 92, 95, 98, 102, 105, 108, 111, 115, 118], "structure_before_relaxing_A": {"symbols": ["O", "O", "O", "O", "O", "O", "O", "O", "O", "O", "O", "O", "O", "O", "O", "O", "O", "O", "O", "O", "O", "O", "O", "O", "O", "O", "O", "O", "O", "O", "O", "O", "O", "Sn", "Sn", "Sn", "Sn", "Sn", "Sn", "Sn", "Sn", "Ge", "Ge", "Ge", "Ba", "Ba", "Ba", "Ca", "Ca", "Ca", "Ba", "Ba", "Ca", "Ca", "Ca", "O", "O", "O", "O", "O", "O", "O", "O", "O", "O", "O", "O", "O", "O", "O", "O", "O", "O", "O", "O", "O", "O", "O", "O", "O", "O", "O", "O", "O", "O", "O", "O", "O", "O", "O", "O", "O", "O", "O", "Al", "Al", "Al", "Al", "Al", "Al", "Al", "Al", "Al", "Al", "Y", "Y", "Y", "La", "La", "La", "La", "La", "La", "La", "La", "La", "La", "La", "La", "La"], "cell": [[5.64, 0.0, 0.0], [0.0, 5.64, 0.0], [-0.027775, 0.201784, 47.309386]], "positions": [[1.115446, 1.882664, 46.952859], [1.113666, 1.705694, 7.676692], [1.084111, 1.730508, 15.709911], [3.973396, 1.214097, 8.00248], [3.943841, 1.238911, 16.035699], [1.637049, 4.450717, 0.030739], [1.607494, 4.475531, 8.063958], [1.577939, 4.500345, 16.097177], [4.467224, 3.983934, 8.389746], [4.437669, 4.008748, 16.422965], [0.129757, 0.351514, 2.026173], [0.100202, 0.376328, 10.059392], [0.070647, 0.401142, 18.092611], [2.526022, 2.673788, 2.115256], [2.496467, 2.698602, 10.148475], [2.466912, 2.723416, 18.181694], [1.339962, 1.576646, 4.292419], [1.310407, 1.60146, 12.325638], [1.280852, 1.626274, 20.358857], [4.174082, 1.490562, 4.03007], [4.144527, 1.515376, 12.063289], [4.114972, 1.54019, 20.096508], [1.436362, 4.174252, 4.003149], [1.406807, 4.199066, 12.036368], [1.377252, 4.22388, 20.069587], [4.270483, 4.088168, 3.7408], [4.240928, 4.112982, 11.774019], [4.211373, 4.137796, 19.807238], [5.480688, 5.3133, 6.007046], [5.451133, 5.338114, 14.040265], [3.084423, 2.991026, 5.917963], [3.054868, 3.01584, 13.951182], [3.025313, 3.040654, 21.984401], [0.0, 0.0, 0.0], [5.610445, 5.664814, 8.033219], [5.58089, 5.689628, 16.066438], [2.790445, 2.844814, 8.033219], [2.76089, 2.869628, 16.066438], [5.625222, 5.652407, 4.016609], [5.595667, 5.677221, 12.049828], [5.566112, 5.702035, 20.083047], [2.805222, 2.832407, 4.016609], [2.775667, 2.857221, 12.049828], [2.746112, 2.882035, 20.083047], [2.850735, 5.615654, 2.066783], [2.82118, 5.640468, 10.100002], [2.791625, 5.665282, 18.133221], [0.074984, 2.776081, 2.171424], [0.045429, 2.800895, 10.204643], [0.015874, 2.825709, 18.237862], [2.75971, 0.049159, 5.966436], [2.730155, 0.073973, 13.999655], [5.535461, 2.888732, 5.861795], [5.505906, 2.913546, 13.895014], [5.476351, 2.93836, 21.928233], [1.307541, 1.500026, 23.747756], [1.324003, 1.541117, 31.507151], [1.340465, 1.582208, 39.266546], [4.14199, 1.451009, 24.294], [4.158452, 1.4921, 32.053395], [4.174914, 1.533191, 39.81279], [4.219151, 1.372498, 0.262799], [1.343688, 4.346013, 23.768403], [1.36015, 4.387104, 31.527798], [1.376612, 4.428195, 39.287193], [4.178137, 4.296996, 24.314646], [4.194599, 4.338087, 32.074041], [4.211061, 4.379178, 39.833436], [4.255298, 4.218485, 0.283445], [0.319146, 0.171772, 25.90996], [0.335608, 0.212863, 33.669355], [0.35207, 0.253954, 41.42875], [2.359519, 2.926563, 25.789937], [2.375981, 2.967654, 33.549332], [2.392443, 3.008745, 41.308727], [0.922185, 1.704174, 28.164084], [0.938647, 1.745265, 35.923479], [0.955109, 1.786356, 43.682874], [3.986056, 1.104729, 27.632376], [4.002518, 1.14582, 35.391771], [4.01898, 1.186911, 43.151166], [1.516084, 4.733384, 28.189422], [1.532546, 4.774475, 35.948817], [1.549008, 4.815566, 43.708212], [4.579956, 4.133939, 27.657713], [4.596418, 4.17503, 35.417108], [4.61288, 4.216121, 43.176503], [5.166533, 5.62525, 22.152443], [5.182995, 5.666341, 29.911838], [5.199457, 5.707432, 37.671233], [5.215919, 5.748523, 45.430628], [3.142622, 2.91155, 30.03186], [3.159084, 2.952641, 37.791255], [3.175546, 2.993732, 45.55065], [5.562839, 5.718511, 24.031201], [5.579301, 5.759602, 31.790596], [5.595763, 5.800693, 39.549991], [2.742839, 2.898511, 24.031201], [2.759301, 2.939602, 31.790596], [2.775763, 2.980693, 39.549991], [2.82, 2.82, -0.0], [5.57107, 5.739057, 27.910899], [5.587532, 5.780148, 35.670294], [5.603994, 5.821239, 43.429689], [2.75107, 2.919057, 27.910899], [2.767532, 2.960148, 35.670294], [2.783994, 3.001239, 43.429689], [2.74682, 5.654206, 25.874972], [2.763282, 5.695297, 33.634367], [2.779744, 5.736388, 41.393762], [5.560657, 2.770483, 25.891167], [5.577119, 2.811574, 33.650562], [5.593581, 2.852665, 41.409957], [2.738858, 0.142817, 22.18743], [2.75532, 0.183908, 29.946825], [2.771782, 0.224999, 37.70622], [2.788244, 0.26609, 45.465615], [5.581483, 3.067631, 29.93063], [5.597945, 3.108722, 37.690025], [-0.025593, 3.149813, 45.44942]]}, "structure_after_relaxing_A": {"symbols": ["O", "O", "O", "O", "O", "O", "O", "O", "O", "O", "O", "O", "O", "O", "O", "O", "O", "O", "O", "O", "O", "O", "O", "O", "O", "O", "O", "O", "O", "O", "O", "O", "O", "Sn", "Sn", "Sn", "Sn", "Sn", "Sn", "Sn", "Sn", "Ge", "Ge", "Ge", "Ba", "Ba", "Ba", "Ca", "Ca", "Ca", "Ba", "Ba", "Ca", "Ca", "Ca", "O", "O", "O", "O", "O", "O", "O", "O", "O", "O", "O", "O", "O", "O", "O", "O", "O", "O", "O", "O", "O", "O", "O", "O", "O", "O", "O", "O", "O", "O", "O", "O", "O", "O", "O", "O", "O", "O", "O", "Al", "Al", "Al", "Al", "Al", "Al", "Al", "Al", "Al", "Al", "Y", "Y", "Y", "La", "La", "La", "La", "La", "La", "La", "La", "La", "La", "La", "La", "La"], "cell": [[5.64, 0.0, 0.0], [0.0, 5.64, 0.0], [-0.027775, 0.201784, 47.309386]], "positions": [[1.38382, 1.684274, 47.0274], [1.113666, 1.705694, 7.676692], [1.072277, 1.734637, 15.750412], [3.973396, 1.214097, 8.00248], [3.942146, 1.234718, 16.084584], [1.569804, 4.263443, -0.085994], [1.607494, 4.475531, 8.063958], [1.578185, 4.497875, 16.11319], [4.467224, 3.983934, 8.389746], [4.436766, 4.001346, 16.439892], [0.160588, 0.354168, 2.05819], [0.100202, 0.376328, 10.059392], [0.082128, 0.382146, 18.156616], [2.538724, 2.700257, 2.067465], [2.496467, 2.698602, 10.148475], [2.42901, 2.752404, 18.256361], [1.319612, 1.600564, 4.286532], [1.310407, 1.60146, 12.325638], [1.256949, 1.674959, 20.504344], [4.152453, 1.482162, 3.998212], [4.144527, 1.515376, 12.063289], [3.947363, 1.348132, 20.219381], [1.445578, 4.192634, 3.987738], [1.406807, 4.199066, 12.036368], [1.58833, 4.399669, 20.314915], [4.272282, 4.093489, 3.743497], [4.240928, 4.112982, 11.774019], [4.355487, 4.002494, 19.82675], [5.478284, 5.316404, 6.011122], [5.451133, 5.338114, 14.040265], [3.086874, 2.988972, 5.912793], [3.054868, 3.01584, 13.951182], [3.082409, 3.067474, 22.047567], [0.000119, -0.02324, 0.078124], [5.610445, 5.664814, 8.033219], [5.582552, 5.6823, 16.09463], [2.790445, 2.844814, 8.033219], [2.756863, 2.864343, 16.096627], [5.620397, 5.655874, 4.027517], [5.595667, 5.677221, 12.049828], [5.588559, 5.692242, 20.178363], [2.798931, 2.84081, 3.974487], [2.775667, 2.857221, 12.049828], [2.78423, 2.862043, 20.193783], [2.84283, 5.627987, 2.019002], [2.82118, 5.640468, 10.100002], [2.815608, 5.626348, 18.200854], [0.06369, 2.779443, 2.213093], [0.045429, 2.800895, 10.204643], [0.021901, 2.791986, 18.204047], [2.755149, 0.055514, 5.953623], [2.730155, 0.073973, 13.999655], [5.524922, 2.892888, 5.866745], [5.505906, 2.913546, 13.895014], [5.545481, 2.939551, 22.176022], [1.388592, 1.41647, 23.658083], [1.324003, 1.541117, 31.507151], [1.347915, 1.570475, 39.253047], [4.194936, 1.510723, 24.056304], [4.158452, 1.4921, 32.053395], [4.190626, 1.542951, 39.796483], [4.11703, 1.341865, -0.005815], [1.290872, 4.250099, 23.835512], [1.36015, 4.387104, 31.527798], [1.369013, 4.415797, 39.330591], [4.095071, 4.365629, 24.247545], [4.194599, 4.338087, 32.074041], [4.203854, 4.386689, 39.842023], [4.419532, 3.991722, 0.444397], [0.267465, 0.239294, 25.84945], [0.335608, 0.212863, 33.669355], [0.330081, 0.301118, 41.431473], [2.424759, 2.768589, 25.718672], [2.375981, 2.967654, 33.549332], [2.415324, 2.935825, 41.322672], [0.916701, 1.719844, 28.136878], [0.938647, 1.745265, 35.923479], [0.966425, 1.753432, 43.758315], [3.960711, 1.085584, 27.650567], [4.002518, 1.14582, 35.391771], [4.017235, 1.16095, 43.250155], [1.532616, 4.761168, 28.097995], [1.532546, 4.774475, 35.948817], [1.581704, 4.820592, 43.581236], [4.60512, 4.126785, 27.587863], [4.596418, 4.17503, 35.417108], [4.610505, 4.200691, 43.110538], [5.272324, 5.470642, 22.139272], [5.192259, 5.650944, 29.894583], [5.199457, 5.707432, 37.671233], [5.274642, 5.571033, 45.366416], [3.131399, 2.922451, 30.008105], [3.159084, 2.952641, 37.791255], [3.126785, 3.222241, 45.594154], [5.59397, 5.688534, 23.99031], [5.579301, 5.759602, 31.790596], [5.594441, 5.816721, 39.546259], [2.714948, 2.890625, 23.904518], [2.759301, 2.939602, 31.790596], [2.786945, 2.969262, 39.55676], [2.890329, 2.823215, 0.151009], [5.564125, 5.754627, 27.873339], [5.587532, 5.780148, 35.670294], [5.621824, 5.791359, 43.372205], [2.759509, 2.933918, 27.857416], [2.767532, 2.960148, 35.670294], [2.787687, 2.989169, 43.459644], [2.740217, 5.728466, 25.833308], [2.763282, 5.695297, 33.634367], [2.791679, 5.739473, 41.406092], [5.577928, 2.813453, 25.767303], [5.577119, 2.811574, 33.650562], [5.613298, 2.877445, 41.39448], [2.76881, 0.057748, 22.213572], [2.749088, 0.193629, 29.915632], [2.771782, 0.224999, 37.70622], [2.769924, 0.213882, 45.41882], [5.582057, 3.067152, 29.90278], [5.597945, 3.108722, 37.690025], [-0.059537, 3.072322, 45.53105]]}}, "run_times": ["r²SCAN relaxation of a strained layer in the DFT code, 4 runs (20 atoms): 72 to 103 s each on 16 vCPUs (Intel Xeon).", "r²SCAN bands and permittivity of a strained layer in the DFT code, 2 runs (20 atoms): 55 to 72 s each on 16 vCPUs (AMD EPYC).", "r²SCAN, HSE06, dielectric-dependent hybrid and spin–orbit levels of a strained layer in the DFT code, 2 runs (20 atoms): 255 to 289 s each on 16 vCPUs (Intel Xeon).", "r²SCAN relaxation of the superlattice (120 atoms): 148 s on 16 vCPUs (AMD EPYC)."]}